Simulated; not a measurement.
{"formula": "Ga2O3", "crystal": "β-Ga2O3", "space_group": "C2/m", "property": "how much a point defect lowers the lattice thermal conductivity", "of": {"defect": "Y on Ga's site", "site": "4i (0.3412, 0, 0.1853)", "charge": 0, "unpaired_electrons": 0, "guest's_distance_from_that_site_in_r²SCAN_Å": 0.15, "masses_amu": {"Y": 88.9, "Ga": 69.7}, "1e20_per_cm3_as_percent_of_the_atoms": 0.11}, "series": ["Defects on Ga's site in β-Ga2O3, at a charge of 0, as scatterers of heat", "Y on Ga's site in β-Ga2O3, at each charge, as a scatterer of heat", "Y on Ga's site in different crystals, at a charge of 0, as a scatterer of heat"], "method": {"programs": "VASP 6.6.1 for the forces, phono3py 4.13 for three-phonon scattering and the Boltzmann equation, FourPhonon 1.3 for four-phonon scattering, and our own scripts for the sum over the three lowest branches, isotope scattering (by Tamura's formula), relaxations, force constants and T-matrix", "steps": ["The defect's spin and starting structure were taken from a separate search of ours in VASP, among several structures.", "It was relaxed in r²SCAN in supercells of 90 and 160 sites, and from r²SCAN's structure in HSE06 and in PBEsol in 90, each at that method's own lattice constants. Its distances and stretching constants are given for the large supercell in r²SCAN, and for the small one in the other two.", "In each of those, force constants were calculated for the guest and its first neighbours, and for any far-moved or spin-bearing atoms and their neighbours, by moves of ±0.02 Å, with symmetry used for equivalent atoms. In r²SCAN's small supercell that was done for the nearest 17 atoms, out to about the second neighbours, and every method takes the outer ones' part from there. HSE06 and PBEsol take the change from the small supercell to the large one from r²SCAN. Further out, to about 9 Å, the change in the force constants comes from the defect's strain and the pure crystal's third-order constants.", "Each phonon's rate of scattering is the T-matrix's, which holds to all orders for one defect in an endless crystal (after Mingo and others, 2010). It's averaged over the defect's orientations, multiplied by the concentration, and added to the phonon's other rates. A rate that is given for a frequency is a weighted mean over the phonons within about 12% of it, each scaled to it as the fourth power (or within about 20% and as the square, for the pure crystal's). So near a sharp resonance it can be far from the rate at that very frequency. Mass and bonds interfere, so their separate parts don't add up to the whole. A resonance here is a frequency at which one scattering channel's phase shift rises through an odd multiple of π/2, where that channel scatters as strongly as it can. It may be sharp or very broad, and is counted only if the shift goes on by at least 0.1π before it falls back. The shifts are found with the crystal's spectrum smoothed over about 0.2% of its highest frequency, so a resonance that needs a sharper feature of that spectrum, such as a flat band's edge, isn't counted. In 200 tests on coarser grids of frequencies and wavevectors, 96% gave the same result within 3%. In the others the lowest resonance moved by up to 60%, or was found on only one grid.", "The pure crystal was relaxed in each method, at 0 K and with no thermal expansion. HSE06's was relaxed in r²SCAN with the hybrid's change in the forces and stress added, as found in a supercell of 90 atoms.", "Its harmonic force constants come from moving each atom by ±0.02 Å, in r²SCAN in a supercell of 160 atoms. HSE06's and PBEsol's are those, plus the method's own difference from r²SCAN in 90 atoms. Each supercell has one k-point, away from Γ, and a cutoff of 420 eV. The dipoles' long-range part has VASP's Born charges in PBEsol, and the electronic permittivity in r²SCAN from our DFT code. It's multiplied by 1.05 in HSE06 and 0.91 in PBEsol, as fitted to their distant force constants.", "Its third- and fourth-order constants were fitted to the forces in small, randomly shaken supercells, in r²SCAN and in PBEsol. HSE06 has no fit of its own. It takes r²SCAN's, with the third order multiplied by 0.99, the ratio of the two methods' cubic forces in one shaken supercell.", "The conductivity is the lattice's alone, with three-phonon, four-phonon and natural isotope scattering, and is a mean over directions unless one is named. Relaxation times were summed over a mesh of 2,990 wavevectors, except in the three lowest branches, which our own script summed over 6,000 distinct ones that crowd towards Γ. There the three- and four-phonon rates are interpolated, with the three-phonon ones near Γ calculated on meshes two and four times as fine. For longer waves than were calculated, both are taken to fall as the square of the frequency. What the full solution of the Boltzmann equation adds to the relaxation times' result was taken from a mesh of 126 wavevectors, and the tunnelling between branches was added."], "known_error": "This method missed our pass mark against measurements at 300 K. For 11 impurities that give few free carriers, r²SCAN's added thermal resistivity is typically off by a factor of 1.6, either way, where the mark was 1.5. The worst three are off by 2.5 to 3, and the conductivity itself typically by 22%. Of 21 pairs of their samples that differ clearly, 15 are in the right order. A twelfth impurity gave no result. No oxide is in that check. The change in the force constants is cut off beyond the nearest atoms, in every method alike. Against r²SCAN's own forces for a frozen sound wave, on ten dopants, that put the bonds' part of the scattering off by about 10% in the middle of the acoustic band, and by a typical factor of 1.5 (2.7 at worst) at the lowest frequencies tested, either way. Against published calculations of 12 defects, r²SCAN's added resistivity is within 40% for nine. For three shallow dopants it's about two to four times smaller than theirs, which we haven't explained."}, "results": {"r²SCAN": {"mean_conductivity_at_300_K_W_per_m_K": {"pure": 19.0, "1e17 per cm³": 19.0, "1e18 per cm³": 19.0, "1e19 per cm³": 18.4, "1e20 per cm³": 15.6, "1e21 per cm³": 9.53}, "defects_per_cm3_that_lower_it_by": {"a tenth": 4.2e+19, "half": "over 1e21"}, "with_1e20_defects_per_cm3": {"fall_at_300_K_percent": 18, "added_thermal_resistivity_at_300_K_m_K_per_kW": 11, "conductivity_at_300_K_with_part_of_the_scattering_W_per_m_K": {"the change of mass alone": 18.9, "the change of the bonds alone": 16.0}, "other_conductivities_W_per_m_K": {"along a, at 300 K": {"pure": 14.1, "with_defects": 11.7}, "along b, at 300 K": {"pure": 24.5, "with_defects": 20.2}, "across a and b, at 300 K": {"pure": 18.6, "with_defects": 15.0}, "at 200 K": {"pure": 32.5, "with_defects": 24.1}, "at 400 K": {"pure": 13.6, "with_defects": 11.7}, "at 600 K": {"pure": 8.71, "with_defects": 7.9}, "with boundaries that limit free paths to 20 nm, at 300 K": {"pure": 6.17, "with_defects": 5.47}, "with boundaries that limit free paths to 100 nm, at 300 K": {"pure": 10.2, "with_defects": 8.4}, "with boundaries that limit free paths to 1000 nm, at 300 K": {"pure": 15.0, "with_defects": 12.0}}, "below_which_half_of_the_heat_is_carried_by_relaxation_times_at_300_K": {"frequency_THz": {"pure": 2.3}, "free_path_nm": {"pure": 79}}, "mean_scattering_rates_of_phonons_at_300_K_per_ns": {"1 THz": {"by_the_defects": 0.34, "by_their_mass_alone": 0.0063, "by_their_bonds_alone": 0.31, "in_the_pure_crystal": 16}, "1.5 THz": {"by_the_defects": 2.5, "by_their_mass_alone": 0.035, "by_their_bonds_alone": 2.1, "in_the_pure_crystal": 36}, "2 THz": {"by_the_defects": 20, "by_their_mass_alone": 0.14, "by_their_bonds_alone": 12, "in_the_pure_crystal": 63}, "3 THz": {"by_the_defects": 70, "by_their_mass_alone": 0.9, "by_their_bonds_alone": 74, "in_the_pure_crystal": 130}, "4 THz": {"by_the_defects": 67, "by_their_mass_alone": 5.8, "by_their_bonds_alone": 63, "in_the_pure_crystal": 210}, "6 THz": {"by_the_defects": 48, "by_their_mass_alone": 4.6, "by_their_bonds_alone": 45, "in_the_pure_crystal": 320}}}, "lowest_resonance": {"frequency_THz": 2.6}, "the_guest's_neighbours": [{"to": "3 O", "distance_Å": 2.15, "stretching_constant_eV_per_Å2": 8.8}, {"to": "1 O", "distance_Å": 2.26, "stretching_constant_eV_per_Å2": 5.0}, {"to": "2 O", "distance_Å": 2.3, "stretching_constant_eV_per_Å2": 3.7}], "Ga's_neighbours_in_the_pure_crystal": [{"to": "3 O", "distance_Å": 1.95, "stretching_constant_eV_per_Å2": 6.1}, {"to": "1 O", "distance_Å": 2.01, "stretching_constant_eV_per_Å2": 3.3}, {"to": "2 O", "distance_Å": 2.08, "stretching_constant_eV_per_Å2": 1.2}], "principal_stiffnesses_against_moving_that_atom_alone_eV_per_Å2": {"Y": [14.3, 20.3, 23.8], "Ga in the pure crystal": [13.7, 18.4, 19.8]}}, "HSE06": {"mean_conductivity_at_300_K_W_per_m_K": {"pure": 16.4, "1e17 per cm³": 16.4, "1e18 per cm³": 16.4, "1e19 per cm³": 16.1, "1e20 per cm³": 14.2, "1e21 per cm³": 9.27}, "defects_per_cm3_that_lower_it_by": {"a tenth": 6.4e+19, "half": "over 1e21"}, "with_1e20_defects_per_cm3": {"fall_at_300_K_percent": 14, "added_thermal_resistivity_at_300_K_m_K_per_kW": 9.6, "conductivity_at_300_K_with_part_of_the_scattering_W_per_m_K": {"the change of mass alone": 16.3, "the change of the bonds alone": 14.5}, "other_conductivities_W_per_m_K": {"along a, at 300 K": {"pure": 12.1, "with_defects": 10.6}, "along b, at 300 K": {"pure": 20.9, "with_defects": 18.0}, "across a and b, at 300 K": {"pure": 16.3, "with_defects": 13.9}, "at 200 K": {"pure": 27.7, "with_defects": 22.0}, "at 400 K": {"pure": 11.8, "with_defects": 10.6}, "at 600 K": {"pure": 7.61, "with_defects": 7.12}, "with boundaries that limit free paths to 20 nm, at 300 K": {"pure": 5.65, "with_defects": 5.13}, "with boundaries that limit free paths to 100 nm, at 300 K": {"pure": 9.04, "with_defects": 7.79}, "with boundaries that limit free paths to 1000 nm, at 300 K": {"pure": 13.1, "with_defects": 11.0}}, "below_which_half_of_the_heat_is_carried_by_relaxation_times_at_300_K": {"frequency_THz": {"pure": 2.2}, "free_path_nm": {"pure": 74}}, "mean_scattering_rates_of_phonons_at_300_K_per_ns": {"1 THz": {"by_the_defects": 0.23, "by_their_mass_alone": 0.0062, "by_their_bonds_alone": 0.21, "in_the_pure_crystal": 21}, "1.5 THz": {"by_the_defects": 1.6, "by_their_mass_alone": 0.035, "by_their_bonds_alone": 1.3, "in_the_pure_crystal": 47}, "2 THz": {"by_the_defects": 9.5, "by_their_mass_alone": 0.14, "by_their_bonds_alone": 6.5, "in_the_pure_crystal": 82}, "3 THz": {"by_the_defects": 67, "by_their_mass_alone": 1.0, "by_their_bonds_alone": 68, "in_the_pure_crystal": 160}, "4 THz": {"by_the_defects": 70, "by_their_mass_alone": 6.9, "by_their_bonds_alone": 63, "in_the_pure_crystal": 280}, "6 THz": {"by_the_defects": 46, "by_their_mass_alone": 4.8, "by_their_bonds_alone": 43, "in_the_pure_crystal": 380}}}, "lowest_resonance": {"frequency_THz": 2.7}, "the_guest's_neighbours": [{"to": "3 O", "distance_Å": 2.14, "stretching_constant_eV_per_Å2": 8.8}, {"to": "1 O", "distance_Å": 2.25, "stretching_constant_eV_per_Å2": 5.0}, {"to": "2 O", "distance_Å": 2.28, "stretching_constant_eV_per_Å2": 3.9}], "Ga's_neighbours_in_the_pure_crystal": [{"to": "2 O", "distance_Å": 1.94, "stretching_constant_eV_per_Å2": 5.8}, {"to": "1 O", "distance_Å": 1.94, "stretching_constant_eV_per_Å2": 5.4}, {"to": "1 O", "distance_Å": 2.01, "stretching_constant_eV_per_Å2": 3.1}, {"to": "2 O", "distance_Å": 2.08, "stretching_constant_eV_per_Å2": 0.8}], "principal_stiffnesses_against_moving_that_atom_alone_eV_per_Å2": {"Y": [14.6, 20.5, 24.0], "Ga in the pure crystal": [13.3, 17.4, 19.4]}}, "PBEsol": {"mean_conductivity_at_300_K_W_per_m_K": {"pure": 17.2, "1e17 per cm³": 17.2, "1e18 per cm³": 17.1, "1e19 per cm³": 16.7, "1e20 per cm³": 14.2, "1e21 per cm³": 8.66}, "defects_per_cm3_that_lower_it_by": {"a tenth": 4.3e+19, "half": "over 1e21"}, "with_1e20_defects_per_cm3": {"fall_at_300_K_percent": 18, "added_thermal_resistivity_at_300_K_m_K_per_kW": 12, "conductivity_at_300_K_with_part_of_the_scattering_W_per_m_K": {"the change of mass alone": 17.1, "the change of the bonds alone": 14.5}, "other_conductivities_W_per_m_K": {"along a, at 300 K": {"pure": 12.5, "with_defects": 10.4}, "along b, at 300 K": {"pure": 22.4, "with_defects": 18.6}, "across a and b, at 300 K": {"pure": 16.8, "with_defects": 13.5}, "at 200 K": {"pure": 29.1, "with_defects": 21.7}, "at 400 K": {"pure": 12.3, "with_defects": 10.7}, "at 600 K": {"pure": 7.93, "with_defects": 7.21}, "with boundaries that limit free paths to 20 nm, at 300 K": {"pure": 5.83, "with_defects": 5.18}, "with boundaries that limit free paths to 100 nm, at 300 K": {"pure": 9.48, "with_defects": 7.86}, "with boundaries that limit free paths to 1000 nm, at 300 K": {"pure": 13.8, "with_defects": 11.0}}, "below_which_half_of_the_heat_is_carried_by_relaxation_times_at_300_K": {"frequency_THz": {"pure": 2.2}, "free_path_nm": {"pure": 72}}, "mean_scattering_rates_of_phonons_at_300_K_per_ns": {"1 THz": {"by_the_defects": 0.45, "by_their_mass_alone": 0.0073, "by_their_bonds_alone": 0.4, "in_the_pure_crystal": 18}, "1.5 THz": {"by_the_defects": 3.6, "by_their_mass_alone": 0.041, "by_their_bonds_alone": 2.8, "in_the_pure_crystal": 40}, "2 THz": {"by_the_defects": 36, "by_their_mass_alone": 0.18, "by_their_bonds_alone": 20, "in_the_pure_crystal": 70}, "3 THz": {"by_the_defects": 66, "by_their_mass_alone": 1.2, "by_their_bonds_alone": 65, "in_the_pure_crystal": 140}, "4 THz": {"by_the_defects": 59, "by_their_mass_alone": 5.6, "by_their_bonds_alone": 57, "in_the_pure_crystal": 230}, "6 THz": {"by_the_defects": 44, "by_their_mass_alone": 3.2, "by_their_bonds_alone": 42, "in_the_pure_crystal": 350}}}, "lowest_resonance": {"frequency_THz": 2.4}, "the_guest's_neighbours": [{"to": "3 O", "distance_Å": 2.14, "stretching_constant_eV_per_Å2": 8.7}, {"to": "1 O", "distance_Å": 2.25, "stretching_constant_eV_per_Å2": 4.7}, {"to": "2 O", "distance_Å": 2.28, "stretching_constant_eV_per_Å2": 3.7}], "Ga's_neighbours_in_the_pure_crystal": [{"to": "3 O", "distance_Å": 1.95, "stretching_constant_eV_per_Å2": 5.7}, {"to": "1 O", "distance_Å": 2.02, "stretching_constant_eV_per_Å2": 3.2}, {"to": "2 O", "distance_Å": 2.08, "stretching_constant_eV_per_Å2": 1.2}], "principal_stiffnesses_against_moving_that_atom_alone_eV_per_Å2": {"Y": [13.6, 19.3, 22.6], "Ga in the pure crystal": [12.6, 16.7, 18.4]}}}, "agreement": "At 300 K, 1e20 of these defects per cm³ lower the mean conductivity by 18% in r²SCAN, 14% in HSE06 and 18% in PBEsol. So the methods roughly agree on the added resistivity, whose largest value is 1.29 times the smallest. Beside that of the Ga that it replaces, the guest's mean stiffness is 13% higher in r²SCAN, 18% higher in HSE06 and 16% higher in PBEsol. In every method the change of the bonds alone scatters more than that of mass. The lowest resonance is at 2.6 THz in r²SCAN, 2.7 THz in HSE06 and 2.4 THz in PBEsol.", "structure": {"host": {"cell_in_Å": {"r²SCAN": {"a": 12.276, "b": 3.047, "c": 5.822, "β": 103.8}, "HSE06": {"a": 12.285, "b": 3.042, "c": 5.807, "β": 103.736}, "PBEsol": {"a": 12.273, "b": 3.049, "c": 5.811, "β": 103.733}}, "sites_in_r²SCAN": [["Ga", "4i", 0.0907, 0.0, 0.295], ["Ga", "4i", 0.3412, 0.0, 0.1853], ["O", "4i", 0.1647, 0.0, 0.6094], ["O", "4i", 0.1733, 0.0, 0.0629], ["O", "4i", 0.4963, 0.0, 0.7561]], "starting_structure": "a measured one from the Crystallography Open Database"}, "the_guest's_place_in_r²SCAN_as_fractions_of_the_cell": [0.347, 0.0, 0.21], "nearby_atoms_in_r²SCAN_in_Å_from_the_guest_with_x_along_a_and_y_in_the_plane_of_a_and_b": [["Y", 0.0, 0.0, 0.0], ["O", 2.13, 0.0, 0.25], ["O", -0.47, -1.76, 1.15], ["O", -0.47, 1.76, 1.15], ["O", -2.07, 0.0, -0.9], ["O", 0.11, -1.65, -1.6], ["O", 0.11, 1.65, -1.6], ["Ga", -0.02, 3.11, -0.15], ["Ga", -0.02, -3.11, -0.15], ["O", 1.06, 0.0, 2.98], ["Ga", -1.79, -1.54, -2.25], ["Ga", -1.79, 1.54, -2.25], ["Ga", 0.09, -1.58, 2.88], ["Ga", 0.09, 1.58, 2.88], ["Ga", -3.34, 0.0, 0.46]]}, "notes": {"on all the methods": ["These values are for this defect alone, spread at random, with no clusters or precipitates. The higher concentrations may be far more than the crystal can dissolve.", "Spin–orbit coupling is left out.", "In r²SCAN, the added resistivity at 1e20 per cm³ changes by 3.3% without the finest mesh of wavevectors, by relaxation times, and by 3.4% if the second neighbours' own force constants come from the strain alone.", "One of the pure crystal's shear moduli can be found from its long waves in two ways, which elasticity requires to agree. As speeds of sound, they differ by 8% in r²SCAN, probably from errors in the supercell's most distant force constants. ", "The pure crystal's own force constants and scattering rates were calculated once beforehand, in 1,291 core-hours, which the runs below leave out."]}, "run_times": ["r²SCAN relaxation in VASP, 2 runs (90 atoms): 356 to 1,557 s each on 16 vCPUs (AMD EPYC).", "r²SCAN force constants in VASP, 6 runs (90 atoms): 1,484 to 2,723 s each on 16 vCPUs (AMD EPYC, Intel Xeon).", "the change in the force constants, and the supercell's stability, 4 runs: 1 to 2 s each on 4 vCPUs (AMD EPYC).", "r²SCAN relaxation in VASP (160 atoms): 2,565 s on 32 vCPUs (AMD EPYC).", "r²SCAN force constants in VASP, 5 runs (160 atoms): 1,931 to 3,859 s each on 32 vCPUs (AMD EPYC, Intel Xeon).", "the T-matrix, and the Boltzmann equation in phono3py, 3 runs: 98 to 176 s each on 16 vCPUs (AMD EPYC).", "the scattering's phase shifts, for any resonances, 3 runs: 65 to 71 s each on 16 vCPUs (AMD EPYC, Intel Xeon).", "HSE06 relaxation in VASP (90 atoms): 2,260 s on 32 vCPUs (AMD EPYC).", "HSE06 force constants in VASP, 5 runs (90 atoms): 2,689 to 4,186 s each on 32 vCPUs (AMD EPYC, Intel Xeon).", "PBEsol relaxation in VASP (90 atoms): 414 s on 16 vCPUs (AMD EPYC).", "PBEsol force constants in VASP (90 atoms): 2,609 s on 16 vCPUs (AMD EPYC)."]}